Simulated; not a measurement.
{"formula": "LiIn(CN2)2", "space_group": "Pbcn", "property": "electronic permittivity and Born charges", "method": {"name": "HSE06 perturbation theory, with the ions held, on the structure from r²SCAN", "program": "dft", "known_error": "In our tests of HSE06 on 19 crystals without moments, the electronic permittivity was typically 2% from the measured one, and at worst 35% too low."}, "notes": ["The indices and the reflectance, at normal incidence, hold well below the gap and above the vibrations, and the polarisability is by Clausius and Mossotti's relation. A single permittivity is a mean over directions, and the single index and the reflectance follow from the mean electronic permittivity. The principal indices are listed lowest first, and the birefringence is their spread.", "Tensors have x along a and y in the plane of a and b, and a Born tensor is that of the atom at its site's listed position, with a row for each direction of the field. An element's sites are numbered in the structure's order.", "The structure's stability wasn't tested in HSE06.", "The remaining notes are on the crystal's structure and ground state.", "The gap in r²SCAN is typically 20 to 30% too narrow, by our tests."], "caution": "Some of these results are doubtful; see the notes after them.", "values": {"electronic_permittivity": 3.64, "refractive_index": 1.91, "principal_refractive_indices": [1.7, 1.703, 2.262], "birefringence": 0.562, "reflectance_below_the_gap": 0.097, "electronic_polarisability_Å3_per_formula_unit": 10.6, "electronic_permittivity_tensor": [[5.12, 0, 0], [0, 2.89, 0], [0, 0, 2.9]], "born_charges_e": [{"site": "Li", "mean": 1.29, "tensor": [[1.64, 0, 0.05], [0, 1.12, 0], [-0.01, 0, 1.11]]}, {"site": "In", "mean": 3.91, "tensor": [[4.83, 0, -0.16], [0, 3.43, 0], [-0.03, 0, 3.48]]}, {"site": "C", "mean": 1.56, "tensor": [[4.66, -0.11, -0.11], [-1.06, 0.03, 0.06], [-0.66, 0.05, -0.01]]}, {"site": "N1", "mean": -1.96, "tensor": [[-3.82, 0.29, 0.22], [0.78, -1.12, -0.16], [0.47, -0.14, -0.94]]}, {"site": "N2", "mean": -2.2, "tensor": [[-4.07, 0.27, -0.19], [0.76, -1.19, -0.11], [-0.46, -0.13, -1.35]]}]}, "structure": {"cell": {"a": 9.567, "b": 6.756, "c": 5.866}, "sites": [["Li", "4c", 0, 0.1135, 0.25], ["In", "4c", 0, 0.6326, 0.25], ["C", "8d", 0.2505, 0.122, 0.5833], ["N", "8d", 0.1241, 0.1286, 0.5905], ["N", "8d", 0.1204, 0.3879, 0.075]], "relaxed_in": "r²SCAN", "starting_structure": "a calculated one from the Materials Project"}, "ground_state": {"method": "r²SCAN", "program": "dft", "energy_above_hull_meV_per_atom": 0, "magnetic_order": "none"}, "notes_on_the_results": {"notes": ["Those differ slightly, which adds to the error of any difference between the runs, and can by itself fail a check.", "The field's k-mesh was a little too coarse. So HSE06's response is corrected by two thirds of the change that r²SCAN shows from that mesh to a converged one, since HSE06's electronic permittivity changed by about that share in our tests. Uncorrected, the mean electronic permittivity is 3.61."]}, "run_times": {"this_property": ["HSE06 single point (32 atoms, 8 k-points): 25 s on 16 vCPUs (Intel Xeon).", "HSE06 DFPT permittivity and Born charges with their ground state (32 atoms, 8 k-points): 9.4 min on 16 vCPUs (Intel Xeon).", "r²SCAN DFPT permittivity and Born charges with their ground state (32 atoms, 8 k-points): 71 s on 16 vCPUs (Intel Xeon).", "r²SCAN DFPT permittivity and Born charges with their ground state (32 atoms, 24 k-points, further k-points of its own for the field's response): 23 s on 16 vCPUs (AMD EPYC).", "Together these used 3.0 vCPU-hours."]}}